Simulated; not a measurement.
{"formula": "Ba3Hf2TiO9", "space_group": "P-3m1", "property": "Seebeck coefficient against doping and temperature", "of": {"carriers": "electrons"}, "method": {"name": "Boltzmann equation at a constant relaxation time, on r²SCAN's bands with spin–orbit coupling", "program": "The DFT code and BoltzTraP2 26.3.1", "known_error": "In our only tests with gaps over 1 eV in r²SCAN, on three oxides and TiCoSb, whose gaps reach 2.2 eV, it fell short of all 14 measured coefficients, typically by a third."}, "notes": ["BoltzTraP2 interpolated the bands from 172 k-points that symmetry leaves distinct, and misses further points near the edges by about 4 meV.", "Each mass is that of one parabolic band with as many electrons and the same conductivity or Seebeck coefficient.", "The values without an axis are for grains of all orientations side by side.", "While one sign of carrier conducts, the coefficient depends on how the relaxation time changes with energy, and not on its length. The second set of values has scattering in proportion to the density of states, which in doped crystals missed measurements by more, nearly always falling short, and sometimes had the wrong sign.", "Doping only moves the Fermi level in the static crystal's bands, which is crude at 10²¹ per cm³. Phonon drag and polarons are left out, and whether the crystal can be so doped or so heated isn't calculated.", "The remaining notes are on the crystal's structure and ground state.", "In a wide-gap oxide of Ti, V, Nb, Ta, Mo or W, the gap in r²SCAN is typically 0 to 15% below the measured edge of absorption, by our tests."], "caution": "Some of these results are doubtful; see the notes after them.", "values": {"net_doping_per_cm3": [1e+18, 1e+19, 1e+20, 1e+21], "seebeck_coefficient_microvolt_per_K": {"300 K": [-609, -412, -229, -96], "600 K": [-723, -525, -330, -151], "900 K": [-771, -572, -375, -183]}, "seebeck_coefficient_with_scattering_by_density_of_states_microvolt_per_K": {"300 K": [-509, -314, -143, -49], "600 K": [-634, -437, -246, -97], "900 K": [-701, -503, -308, -132]}, "seebeck_coefficient_by_axis_microvolt_per_K": {"a": {"300 K": [-610, -414, -230, -98], "600 K": [-726, -528, -333, -155], "900 K": [-776, -578, -380, -189]}, "c": {"300 K": [-606, -410, -225, -93], "600 K": [-716, -518, -322, -142], "900 K": [-758, -560, -362, -168]}}, "conductivity_over_relaxation_time_1e18_per_ohm_m_s": {"300 K": [0.029, 0.29, 2.9, 26], "600 K": [0.026, 0.26, 2.6, 24], "900 K": [0.023, 0.23, 2.2, 21]}, "conductivity_over_relaxation_time_by_axis_1e18_per_ohm_m_s": {"a": {"300 K": [0.029, 0.29, 2.9, 27], "600 K": [0.027, 0.27, 2.7, 25], "900 K": [0.024, 0.24, 2.4, 22]}, "c": {"300 K": [0.028, 0.28, 2.7, 24], "600 K": [0.024, 0.24, 2.4, 21], "900 K": [0.02, 0.2, 2.0, 18]}}, "fermi_level_above_the_conduction_band_bottom_eV": {"300 K": [-0.11, -0.04, 0.02, 0.13], "600 K": [-0.29, -0.17, -0.04, 0.11], "900 K": [-0.5, -0.32, -0.13, 0.07]}, "conductivity_mass_in_electron_masses": {"300 K": [0.97, 0.97, 0.99, 1.1], "600 K": [1.1, 1.1, 1.1, 1.2], "900 K": [1.2, 1.2, 1.3, 1.3]}, "seebeck_mass_in_electron_masses": {"300 K": [2.5, 2.5, 2.6, 3.4], "600 K": [3.0, 3.0, 3.0, 3.1], "900 K": [2.9, 2.9, 2.9, 2.8]}, "highest_power_factor_over_relaxation_time_1e10_W_per_m_K2_s": {"300 K": 24, "600 K": 54, "900 K": 70}, "doping_at_that_power_factor_per_cm3": {"300 K": 9e+20, "600 K": 9e+20, "900 K": 1e+21}, "seebeck_coefficient_at_that_power_factor_microvolt_per_K": {"300 K": -102, "600 K": -157, "900 K": -183}, "gap_of_these_bands_eV": 3.08}, "structure": {"cell": {"a": 5.816, "c": 7.128}, "sites": [["Ba", "1a", 0, 0, 0], ["Ba", "2d", "1/3", "2/3", 0.3363], ["Hf", "2d", "1/3", "2/3", 0.8284], ["Ti", "1b", 0, 0, 0.5], ["O", "3e", 0.5, 0, 0], ["O", "6i", 0.162, 0.838, 0.6606]], "relaxed_in": "r²SCAN", "starting_structure": "a calculated one from the Alexandria database"}, "ground_state": {"method": "r²SCAN", "program": "dft", "energy_above_hull_meV_per_atom": 5, "magnetic_order": "none"}, "notes_on_the_results": {"notes": ["The bands have a gap of 3.08 eV, against a gap of 3.11 eV without spin–orbit coupling.", "Within 0.3 eV of their bottom, the conduction bands have minima at Γ (one valley, shared by 2 bands) and at Γ (one valley, 0.09 eV higher).", "The highest power factor is sought among the dopings of 10¹⁷ to 10²¹ per cm³ that give the coefficient the carriers' own sign, and leave the Fermi level within 0.5 eV of the gap. At 900 K it is still rising at one of those limits."]}, "run_times": {"this_property": ["r²SCAN+SOC single point with band energies, 2 runs (15 atoms, 4×4×4 k-mesh): 32 s (bands at 31 k-points) and 59 s (bands at 181 k-points) on 16 vCPUs.", "BoltzTraP2, band interpolation and Boltzmann transport (15 atoms, 15 bands, 172 irreducible k-points): 7 s on 4 vCPUs (AMD EPYC).", "BoltzTraP2, band interpolation and search for valleys (15 atoms, 15 bands, 172 irreducible k-points): 3 s on 4 vCPUs (AMD EPYC).", "Together these used 25 vCPU-minutes."]}}